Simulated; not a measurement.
{"formula": "FrRb2PtO4", "space_group": "Immm", "property": "relaxed structure and formation energy", "method": {"name": "r²SCAN", "program": "dft", "known_error": "On oxides and halides in our tests, it missed measured formation enthalpies by 0.07 eV per atom and volumes by 1% on average."}, "notes": ["A learned potential took the relaxation's first steps, and DFT finished it. No distortion of lower symmetry was looked for, except any that an order of spins or orbitals brings, so the crystal may be unstable against one.", "The values with spin–orbit coupling rest on a further run, with no atom moved and the spins started along c. All the others leave it out.", "The hull is built from a list of measured and predicted phases of these elements, in the same method. Most of those were relaxed by a learned potential and then loosely by DFT, which in a few left the potential's cell as it was.", "The formation energy is relative to bcc Fr (a calculated form, as the solid has never been made), bcc Rb, fcc Pt and O₂ molecules.", "Our list of phases has no other structure of this formula, so none was compared.", "Nearly all the compounds of Fr from which the hull is built are copies of like elements' compounds, so a missing competing phase is likelier than usual.", "Francium has no stable isotope, so this crystal is radioactive.", "Its gap is called direct or indirect in the zone of the magnetic cell, which is twice as large as the crystal's primitive cell and folds its bands.", "With spin–orbit coupling a gap in r²SCAN is usually too narrow, so it needn't be nearer the real one than the gap without.", "The magnetic orders were compared without spin–orbit coupling, which is strong on Pt, and can change which is lowest.", "r²SCAN can choose the wrong magnetic order, or give one to a crystal that really has none."], "caution": "Some of these results are doubtful; see the notes after them.", "structure": {"cell": {"a": 4.289, "b": 6.647, "c": 12.372}, "sites": [["Fr", "2a", 0, 0, 0], ["Rb", "4j", 0.5, 0, 0.2741], ["Pt", "2c", 0.5, 0.5, 0], ["O", "8l", 0, 0.1998, 0.3915]], "relaxed_in": "r²SCAN", "before_relaxation": {"source": "a guess, made by putting other elements into another crystal's structure, with its cell estimated from like compounds, by learned potentials and a fit to DFT's volumes", "space_group": "Immm", "cell": {"a": 4.236, "b": 6.59, "c": 12.588}, "sites": [["Fr", "2a", 0, 0, 0], ["Rb", "4j", 0.5, 0, 0.2747], ["Pt", "2c", 0.5, 0.5, 0], ["O", "8l", 0, 0.2036, 0.3923]]}}, "values": {"formation_energy_eV_per_atom": -1.185, "energy_above_hull_meV_per_atom": 0, "band_gap_eV": 1.01, "gap_is_direct": true, "least_direct_gap_eV": 1.01, "density_g_per_cm3": 6.15, "volume_Å3_per_atom": 22.04, "magnetic_order": "antiferromagnetic", "kind_of_order_is_decided_in_this_method": true, "net_moment_μB_per_formula_unit": 0.0, "formation_energy_with_spin_orbit_eV_per_atom": -1.193, "band_gap_with_spin_orbit_eV": 0.88, "dimensions_of_bonding": 3, "is_polar": false, "nearest_neighbours_Å": {"Pt–O": 1.89, "Rb–O": 2.86, "Fr–O": 3.22}, "neighbours": {"Fr": "8 O at 3.22 Å", "Rb": "6 O (2 at 2.86 and 4 at 2.91 Å)", "Pt": "4 O at 1.89 Å [PtO₄ square]", "O": "1 Pt at 1.89 Å, 3 Rb (1 at 2.86 and 2 at 2.91 Å) and 2 Fr at 3.22 Å"}, "shortest_distances_of_other_pairs_Å": {"Rb–Pt": 3.52, "Fr–Pt": 3.96}, "lowest_mixture_of_other_formulas": [{"formula": "Rb3PtO4", "space_group": "I4/mmm", "share_of_atoms": 0.667, "formation_energy_eV_per_atom": -1.207, "structure_is_from": "OQMD"}, {"formula": "Fr3PtO4", "space_group": "I4/mmm", "share_of_atoms": 0.333, "formation_energy_eV_per_atom": -1.136, "structure_is_by_analogy": true}], "energy_above_that_mixture_meV_per_atom": -2}, "notes_on_the_results": {"notes": ["The relaxed crystal is itself among the listed phases, one built by analogy with a form of CsRb₂PtO₄.", "Without a U, the gap in r²SCAN of a compound with moments on an open d shell can be several times too narrow."]}, "run_times": {"relaxation_and_ground_state": ["The learned potential PET-MAD, first guess at the structure, which DFT may not use (8 atoms): 11 s on 4 vCPUs (Intel Xeon).", "r²SCAN single point, 8 runs: from 10 s (8 atoms, 120 k-points, light settings) to 64 s (8 atoms, 320 k-points, spin-polarised) on 4 vCPUs (Intel Xeon), summing to 4.7 min.", "r²SCAN single point, 4 runs (16 atoms, spin-polarised): from 14 s (64 k-points, light settings) to 37 s (144 k-points) on 16 vCPUs (Intel Xeon), summing to 84 s.", "r²SCAN relaxation (8 atoms, 120 k-points, spin-polarised, 6 steps): 29 s on 16 vCPUs (Intel Xeon).", "r²SCAN single point with band energies, 4 runs (16 atoms, spin-polarised): from 14 s (18 k-points, bands at 14 k-points) to 56 s (144 k-points, bands at 90 k-points) on 16 vCPUs (Intel Xeon), summing to 2.4 min.", "r²SCAN+SOC single point with band energies, 2 runs (16 atoms, 18 k-points): 52 s (bands at 14 k-points) and 9.3 min (with a search for the band edges over many further k-points) on 16 vCPUs.", "Together these used 4.2 vCPU-hours."]}}